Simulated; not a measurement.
{"formula": "Y4Mg3Ni", "space_group": "P4/mmm", "property": "plasma frequency and Fermi velocity", "method": {"name": "r²SCAN", "program": "The DFT code and BoltzTraP2 26.3.1", "known_error": "In our tests on 28 metals, its plasma frequencies missed the measured ones by 13% in the median and were mostly too high, most of all in the magnets Fe and FeSn, at 1.7 and 2.6 times the measured."}, "notes": ["BoltzTraP2 interpolated the bands from 255 irreducible k-points. The sums over the Fermi surface are at 300 K, without spin–orbit coupling. The plasma frequency is Drude's, unscreened. All electrons are taken to have one mean free path λ, which isn't calculated. Correlations that make electrons heavier are left out.", "These are the figures of the magnetic order that is given, and can change much with that order."], "caution": "The crystal's structure or ground state is in some doubt; see the notes after the results.", "structure": {"cell": {"a": 3.565, "c": 15.973}, "sites": [["Y", "2g", 0, 0, 0.1319], ["Y", "2g", 0, 0, 0.4009], ["Mg", "1c", 0.5, 0.5, 0], ["Mg", "2h", 0.5, 0.5, 0.2635], ["Ni", "1d", 0.5, 0.5, 0.5]], "relaxed_in": "r²SCAN", "starting_structure": "a calculated one from the Alexandria database"}, "values": {"plasma_frequency_eV": 3.44, "rms_fermi_velocity_1e5_m_per_s": 3.81, "resistivity_times_mean_free_path_1e-16_ohm_m2": 17.4, "lowest_plasma_frequency_eV": 3.39, "highest_plasma_frequency_eV": 3.47, "resistivity_times_mean_free_path_along_best_axis_1e-16_ohm_m2": 17.2, "resistivity_times_mean_free_path_along_worst_axis_1e-16_ohm_m2": 17.6, "spin_polarisation_of_current_percent": -5}, "ground_state": {"method": "r²SCAN", "program": "dft", "energy_above_hull_meV_per_atom": 37, "magnetic_order": "ferromagnetic", "kind_of_order_is_decided_in_this_method": false}, "notes_on_the_results": {"notes": ["The plasma frequency is 3.47 eV in the ab plane and 3.39 along c, with a root mean square of 3.44.", "The resistivity times λ is 17.6 × 10⁻¹⁶ Ω m² in the ab plane and 17.2 along c, with a harmonic mean of 17.4.", "The mean plasma frequency is 2.38 eV for the majority spin and 2.49 eV for the minority spin, which add in squares. In these sums the two spins have 0.47 and 0.33 states per eV and atom, with root-mean-square velocities of 3.42 and 4.30 × 10⁵ m/s. With one relaxation time, the current's spin polarisation is 5%, in favour of the minority spin.", "The remaining notes are on the crystal's structure and ground state.", "The magnetic order is undecided, since the lowest states are too close to rank with confidence. DFT often gives a metal weak moments that the real one lacks, so this one's may not be real."]}, "run_times": {"this_property": ["r²SCAN single point with band energies, 5 runs (8 atoms, 484 k-points, spin-polarised): from 17 s (bands at 45 k-points) to 50 s (bands at 320 k-points) on 16 vCPUs (Intel Xeon), summing to 2.6 min.", "BoltzTraP2, band interpolation and Boltzmann transport, 3 runs (8 atoms, 16 bands): from 5 s (45 irreducible k-points) to 6 s (255 irreducible k-points) on 4 vCPUs (AMD EPYC), summing to 17 s.", "Together these used 44 vCPU-minutes."]}}